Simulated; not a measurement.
{"formula": "MgAuGe", "space_group": "F-43m", "property": "orbital make-up of the electronic states", "method": {"name": "r²SCAN, with Löwdin's projections of the states", "program": "our DFT code", "known_error": "In our tests on 61 crystals, our DFT code and VASP agreed within 0.05 eV on a centre and 1 point on a share nine times in ten, but another choice of orbitals often changes a share by 10 to 60% of itself, and typically moves a centre by 0.1 eV, or by 0.3 for an early metal's d and 0.7 for a metal's p."}, "notes": ["Our DFT code projects the states on free atoms' orbitals, made orthogonal by Löwdin's method, and our own script averages over energy, so counts and shares are approximate.", "A shell's centre is the mean energy of the middle 80% of its filled states, over all its element's atoms, and its marks are the means around their 10% and 90% points. Its count includes its share of the bonds, so a formally empty shell has one too.", "Energies are from the Fermi level, and states are counted down to −12 eV, or −17 for Ge 4s and Ge 4p. A shell may have gaps between its marks, so its centre is a mean and needn't be a level. Weight in a distant band can pull a mark far out, and the centre too.", "Densities of states are of both spins, and are converged to about 5%, except beside narrow peaks and in dips. Those at the Fermi level are averaged over about 0.1 eV, so beside a steep edge they take in its tail.", "The rest of the states lies in shells that aren't named, such as most elements' outer s, or in no orbital, as between the atoms. Most metals' empty p shells aren't projected on, so their neighbours' counts and shares take in part of that weight.", "These states are calculated without spin–orbit coupling, which would split Au 5d."], "structure": {"cell": {"a": 6.192}, "sites": [["Mg", "4a", 0, 0, 0], ["Au", "4c", 0.25, 0.25, 0.25], ["Ge", "4b", 0.5, 0.5, 0.5]], "relaxed_in": "r²SCAN", "starting_structure": "a calculated one from the Alexandria database"}, "values": {"filled_shells": {"Au 5d": {"electrons_per_atom": 9.7, "centre_eV": -5.35, "lower_mark_eV": -6.2, "upper_mark_eV": -4.2}, "Ge 4s": {"electrons_per_atom": 1.7, "centre_eV": -8.32, "lower_mark_eV": -10.1, "upper_mark_eV": -2.6}, "Ge 4p": {"electrons_per_atom": 3.4, "centre_eV": -2.92, "lower_mark_eV": -6.2, "upper_mark_eV": -0.5}}, "states_at_the_fermi_level_per_eV_per_atom": 0.34, "mean_states_per_eV_per_atom_in_ranges_from_the_fermi_level": {"−1.5 to 0 eV": 0.41, "−0.3 to 0 eV": 0.36, "0 to 0.3 eV": 0.34, "0 to 1.5 eV": 0.2}, "shares_at_the_fermi_level_percent": {"Ge 4p": 67, "Au 5d": 9, "Ge 4s": 4, "the rest": 20}, "states_at_the_fermi_level_per_eV_per_atom_of_its_element": {"Au 5d": 0.093, "Ge 4s": 0.039, "Ge 4p": 0.69}}, "ground_state": {"method": "r²SCAN", "program": "our DFT code", "energy_above_hull_meV_per_atom": 50, "magnetic_order": "none"}, "notes_on_the_results": {"notes": ["Within 1.5 eV of the Fermi level the density of states, per eV and atom and averaged over about 0.1 eV, is highest (0.47) at the lower end of that range. Within 1.5 eV of the Fermi level it is lowest (0.077) at the upper end of that range."]}, "run_times": {"this_property": ["Our DFT code, r²SCAN single point with density of states (3 atoms, 10×10×10 k-mesh, 18×18×18 k-mesh for the density of states): 12 s on 4 vCPUs (AMD EPYC)."]}}